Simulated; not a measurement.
{"formula": "NbC", "space_group": "Fm-3m", "property": "the optical frequencies, with the atoms that move in each", "method": {"name": "lattice dynamics at Γ, starting from the crystal as relaxed in r²SCAN+D4", "program": "our DFT code", "run_in": "r²SCAN+D4", "as_run": ["Our DFT code calculated the vibrations at Γ from displacements in r²SCAN+D4, for the relaxed crystal."], "in_general": "The harmonic frequencies at the zone centre of the primitive cell are calculated in the ground state's own method and magnetic order, for a metal or an insulator. They leave out the longitudinal shift, anharmonicity and the rest of the zone, so they can't show that a crystal is stable. Against 15 or more crystals' measurements, r²SCAN's and HSE06's highest frequency was typically 2 or 3% off, more if soft. Our DFT code gives the force constants, or VASP the forces on displaced atoms, from which our own scripts take them. The scripts impose the crystal's symmetry and the acoustic sum rule, and find the modes."}, "notes": ["Our DFT code calculated the vibrations at Γ from displacements in r²SCAN+D4, for the relaxed crystal."], "values": {"lowest_optical_vibration_at_Γ_in_cm⁻¹": 516, "highest_vibration_at_Γ_without_the_longitudinal_shift_in_cm⁻¹": 516}, "structure": {"cell": {"a": 4.473}, "sites": [["Nb", "4a", 0, 0, 0], ["C", "4b", 0.5, 0.5, 0.5]], "relaxed_in": "r²SCAN+D4", "starting_structure": "a measured one from the Crystallography Open Database"}, "notes_on_the_results": {"notes": ["Optical vibrations at Γ in cm⁻¹: 516 (×3). Its kinetic energy is 89% C and 11% Nb.", "Each element's frequency in cm⁻¹, if one of its atoms moved in every primitive cell, all in step, with the other atoms held, as a root mean square over sites and directions: Nb 175 and C 486. That leaves out the forces between an atom and its own copies, the nearest 3.2 Å away, so an atom that moved alone could be far faster. The root mean square of all the frequencies at Γ, with the three acoustic ones as zero, is 365 cm⁻¹."]}, "run_times": {"this_calculation": ["Our DFT code, r²SCAN+D4 finite-difference Γ-point phonons with their ground state (2 atoms, 21×21×21 k-mesh): 6 s on 16 vCPUs (AMD EPYC)."]}}